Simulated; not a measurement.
{"formula": "Y6Mg23Si", "space_group": "Fm-3m", "property": "electric field gradients and quadrupole couplings", "method": {"name": "r²SCAN", "program": "dft", "known_error": "In our tests on 74 crystals, 83 quadrupole couplings of various elements lay typically 10% from the measured ones, and within 25% four times in five, though small ones can be far off."}, "notes": ["The gradients are for atoms at rest. Vzz is the tensor's principal value of largest size. A coupling is the size of eQVzz/h, for the isotope's tabulated quadrupole moment Q (Stone, IAEA, INDC(NDS)-0833, 2021). A site's number counts its element's sites in the structure's order."], "caution": "Some of these results are doubtful; see the notes after them.", "values": {"sites": {"Y": {"Vzz_1e21_V_per_m2": -1.35, "asymmetry": 0.0}, "Mg1": {"Vzz_1e21_V_per_m2": 0.0}, "Mg2": {"Vzz_1e21_V_per_m2": -0.72, "asymmetry": 0.1, "Vzz_axis": "along ⟨110⟩", "isotope": "25Mg", "quadrupole_coupling_size_MHz": 3.46, "highest_NQR_line_MHz": 1.04}, "Mg3": {"Vzz_1e21_V_per_m2": -0.02}, "Mg4": {"Vzz_1e21_V_per_m2": 0.32, "asymmetry": 0.0, "Vzz_axis": "along ⟨111⟩", "isotope": "25Mg", "quadrupole_coupling_size_MHz": 1.55, "highest_NQR_line_MHz": 0.465}, "Si": {"Vzz_1e21_V_per_m2": 0.0}}}, "structure": {"cell": {"a": 14.296}, "sites": [["Y", "24e", 0.3006, 0, 0], ["Mg", "4a", 0, 0, 0], ["Mg", "24d", 0, 0.25, 0.25], ["Mg", "32f", 0.1213, 0.1213, 0.1213], ["Mg", "32f", 0.3312, 0.3312, 0.3312], ["Si", "4b", 0.5, 0.5, 0.5]], "relaxed_in": "r²SCAN", "starting_structure": "a guess, made by putting other elements into another crystal's structure, and relaxing or resizing it with learned potentials"}, "ground_state": {"method": "r²SCAN", "program": "dft", "energy_above_hull_meV_per_atom": 0, "magnetic_order": "none"}, "notes_on_the_results": {"notes": ["At Y, a coarser mesh of k-points may change the gradient by up to a quarter, or by 0.04 × 10²¹ V/m² where it is small.", "At Mg3 the asymmetry comes out as 0.00, with Vzz along ⟨111⟩ (towards a neighbouring Mg), and 25Mg's coupling and highest NQR line as 0.1 and 0.03 MHz. Only Vzz is given as a value, and it shows only that the gradient is near zero, since in a metal so small a one may be mostly the k-mesh's noise."]}, "run_times": {"this_property": ["r²SCAN single point with electric field gradients (30 atoms, 5×5×5 k-mesh): 9 s on 16 vCPUs (Intel Xeon).", "r²SCAN single point with electric field gradients (30 atoms, 4×4×4 k-mesh): 25 s on 4 vCPUs (Intel Xeon).", "Together these used 4.1 vCPU-minutes."]}}